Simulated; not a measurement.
{"formula": "ZnSO4", "space_group": "I-4", "property": "spin–orbit splittings at the band edges", "method": {"name": "r²SCAN with spin–orbit coupling", "program": "dft", "known_error": "In our tests on 11 semiconductors with no atom heavier than tellurium, r²SCAN's split-off energies were typically 5% under the measured ones (in Carrier and Wei, arXiv:cond-mat/0403409), while its gaps are usually too narrow, and its spin splittings have had only one test against measurement (Sakano et al., arXiv:1205.3005)."}, "notes": ["The bands, and so the gap, were made self-consistent with spin–orbit coupling, with no atom moved.", "Coordinates of k are in the reciprocal axes of the conventional cell.", "The remaining notes are on the crystal's structure and ground state.", "The gap in r²SCAN is typically 20 to 30% too narrow, by our tests."], "structure": {"cell": {"a": 4.9, "c": 7.466}, "sites": [["Zn", "2a", 0, 0, 0], ["S", "2c", 0, 0.5, 0.25], ["O", "8g", 0.149, 0.2999, 0.1385]], "relaxed_in": "r²SCAN", "starting_structure": "a calculated one from the Alexandria database"}, "values": {"r²SCAN_gap_without_the_coupling_eV": 5.33, "r²SCAN_gap_with_the_coupling_eV": 5.33, "valence_top_at": "zone-boundary point k = (0.5, 0.5, 0)", "conduction_bottom_at": "Γ", "valence_spin_splitting_meV": 0, "valence_spin_splitting_coefficient_α_eV_Å": "under 0.05", "conduction_spin_splitting_meV": 0, "conduction_spin_splitting_coefficient_α_eV_Å": "under 0.05"}, "ground_state": {"method": "r²SCAN", "program": "dft", "energy_above_hull_meV_per_atom": 15, "magnetic_order": "none"}, "notes_on_the_results": {"notes": ["Without the coupling, neither edge is a threefold level that lies clear of the other bands, so no split-off energy is given.", "Spins at the valence edge: the band's two branches lie within 1 meV of each other. Near the zone-boundary point k = (0.5, 0.5, 0) they have no splitting that is linear in k, or one with a coefficient under 0.05 eV Å. The fit gives about 0.024, which is too small to be resolved here.", "Spins at the conduction edge: the band's two branches lie within 1 meV of each other. Near Γ they have no splitting that is linear in k, or one with a coefficient under 0.05 eV Å.", "The remaining notes are on the crystal's structure and ground state.", "The crystal lies 15 meV per atom above another structure of this formula, one built by analogy with a form of MgSO₄, in space group Cmcm.", "Another structure of this formula, a measured one (COD 9009831) in space group Pnma, lies 12 meV per atom below the crystal."]}, "run_times": {"this_property": ["r²SCAN+SOC single point with band energies (6 atoms, 5×5×5 k-mesh, with a search for the band edges over many further k-points): 7 s on 16 vCPUs (AMD EPYC)."]}}